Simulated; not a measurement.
{"formula": "SrBiRuO6", "space_group": "P-31c", "property": "magnetocrystalline anisotropy and orbital moments", "method": {"name": "r²SCAN with spin–orbit coupling, in the projected form, by second variation", "program": "dft", "known_error": "On insulators with first-row d³ or high-spin d⁵ ions in our tests, it missed the measured anisotropy by up to 0.35 meV per magnetic atom. On eight of those in the DFT code, second variation missed by up to 0.13 meV, which was half of that crystal's measured value, and gave the wrong sign for one with a tiny anisotropy. r²SCAN has no unique form for spins that can tilt. On 60 random magnets with small cells, in the DFT code but with older PAW data and coarser k-meshes, the spin–orbit part in its multicollinear form, which we trust less, differed from the projected form's by a median of 21%, and had the other sign for 6. In the projected form, second variation came within 10% of self-consistent runs for 56 of the 58 of those that had both."}, "notes": ["These values belong to the calculated collinear order, which may well not be the real one, and another order would have others.", "With so heavy an element, second variation can be a third off a self-consistent result.", "With 4d and 5d ions we have set three insulators against measurements, whose sizes are uncertain by a factor of two or three. For SrRu₂O₆ and NaOsO₃ r²SCAN gave the measured easy axis, but a smaller size, by up to about five times, or fifteen with canting left out. For (NH₄)₂ReF₆, with rubidium standing in for its ammonium, it gave about twice the size that a powder's susceptibility suggests, and the other sign.", "The anisotropy is for 0 K, and includes the dipolar energy. We haven't tested the orbital moments against measurements.", "The remaining notes are on the crystal's structure and ground state.", "The magnetic orders were compared without spin–orbit coupling, which is strong on Ru, and can change which is lowest.", "r²SCAN can choose the wrong magnetic order, or give one to a crystal that really has none."], "caution": "The crystal's structure or ground state is in some doubt; see the notes after the results.", "structure": {"cell": {"a": 5.406, "c": 10.621}, "sites": [["Sr", "2b", 0, 0, 0], ["Bi", "2c", "1/3", "2/3", 0.25], ["Ru", "2d", "2/3", "1/3", 0.25], ["O", "12i", 0.0248, 0.3847, 0.6456]], "relaxed_in": "r²SCAN", "starting_structure": "a calculated one from the Alexandria database"}, "values": {"anisotropy_constant_MJ_per_m3": 1.43, "anisotropy_energy_meV_per_magnetic_atom": 1.2, "easy_axis": "[0.06 0 1]", "hard_axis": "[1 0 −0.01]", "direction_is_clear_of_the_known_error": true, "orbital_moments_μB": {"spins along [0.06 0 1]": {"Ru": -0.019, "O": 0.002}, "spins along [120]": {"Ru": -0.015, "O": 0.002}}}, "ground_state": {"method": "r²SCAN", "program": "dft", "energy_above_hull_meV_per_atom": 18, "magnetic_order": "antiferromagnetic"}, "notes_on_the_results": {"notes": ["In the calculated order, spins are opposed in 2/3 of the Ru–Ru pairs at 5.41 Å and in 1/3 at 6.16 Å. The real crystal's pattern can be another.", "Spin–orbit coupling is added to the collinear state by second variation. In r²SCAN the spin moments within atomic spheres are Ru ±1.46; O ±0.13 and ±0.09 μB. Without spin–orbit coupling, and on a rough k-mesh, the gap is about 0.9 eV.", "The easiest direction is [0.06 0 1]. Spins along [120] cost 1.20 meV per magnetic atom more, and along [1 0 −0.01], the hardest, 1.29. The barrier between the first two is K = 1.43 MJ/m³. The order has less symmetry than the crystal, and this is for the domain whose spins are reversed by the shortest step along [110] and kept by that along a.", "In meV per magnetic atom, the energy along [120] less that along [0.06 0 1] is made of +1.19 from spin–orbit coupling in second variation and +0.01 from the dipolar fields between the atoms (without a sample's shape). Half the change in each element's spin–orbit energy is Sr −0.01, Bi +0.34, Ru +0.82, O +0.06. That splits what two elements cause together equally between them, and would add up to the first part if second order were exact.", "Orbital moments are means over a site's atoms, projected on orthogonalised (Löwdin) atomic orbitals, in second variation, and positive where parallel to the atom's spin.", "The dipolar part is summed over the spin density of the run without spin–orbit coupling. It leaves out each atom's field on itself, taking an atom to be all the points that lie nearest to it.", "In its projected form, r²SCAN sees the spin density only along the direction that is being tested, so a tilt of the spins away from that direction has no exchange field.", "The finest k-mesh has 360 points, with a smearing of 0.05 eV. The directions are compared by their free energies at that smearing. The PAW data and the cutoff, of 594 eV, are the defaults of the DFT code.", "The remaining notes are on the crystal's structure and ground state.", "A non-collinear magnetic order, of which none was calculated, is likely to be lower.", "Without a U, the gap in r²SCAN of a compound with moments on an open d shell can be several times too narrow."]}, "run_times": {"this_property": ["r²SCAN single point (36 atoms, 45 k-points, spin-polarised): 28 s on 8 vCPUs (Intel Xeon).", "NumPy and SciPy, dipolar sum over the spin density: 16 s on 8 vCPUs (Intel Xeon).", "r²SCAN single point with force-theorem magnetic anisotropy, continued from the converged state (36 atoms, 45 k-points, 360-point k-mesh for the non-self-consistent bands, spin-polarised): 6.9 min on 8 vCPUs (Intel Xeon).", "Together these used 61 vCPU-minutes."]}}